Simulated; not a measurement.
{"material": "amorphous SiO₂/largely crystalline HfO₂ with an oxide layer of 75% Dy and 25% Ba", "family": "dipole layers between amorphous silica and largely crystalline hafnia", "design": {"dopant": "Dy", "codopant": "Ba", "share": 25}, "added_cations_1e14_per_cm2": {"Ba": 1.81, "Dy": 5.44}, "method": "Learned potentials made this structure. NEP89 quenched the two films, and PET-MAD relaxed them, and then, with every mass set to 25 u, melted the middle of the stack at 5000 K, held it at 3200 K for 4.5 ps, cooled it to 1400 K in 9 ps and then to 100 K, and relaxed it. r²SCAN in our DFT code at 500 eV (PAW, Γ point, dipole correction) then relaxed it for up to 12 steps, towards 0.12 eV/Å. Atoms tagged 0 stayed where the potentials put them, and those tagged 2 moved as one body. The undoped stacks' and crystalline oxides' values were calculated beforehand in our DFT code, with the same PAW files. A threshold shift is the vacuum step of a blank, which is the same stack with a layer of HfO₂, less this stack's. The learned potential is poor for open 4f shells, so it melted Y in place of Dy, and only the DFT relaxation tells the two apart. There Dy is trivalent, with its 4f electrons held in the core, so their levels are left out of the gap.", "check_against_measurements": "This method missed its check: for six elements, differences between mean shifts were 0.32 V off, where 0.25 was allowed and predicting no change gives 0.44. That supports a large change's direction, and not its size. The other quantities are unchecked. No measured shift was compared for Ba. Measured with Dy alone, in other stacks: about −0.25 V from a 1 nm cap, of which an unknown share reached the interface (Van Elshocht et al., Journal of Vacuum Science and Technology B 27, 209, 2009).", "limits": "There is no silicon channel, gate metal or fixed charge, and the layer was put at the interface by hand. The potentials have no explicit long-range electrostatics. PET-MAD's energies favour large dipoles more than r²SCAN's do, so it probably exaggerates differences between layers. The slab's free faces can set its gap. The melt's height is fixed by an assumed volume for each oxide, which the added thickness mostly repeats.", "note": "This is one small glass. Its step scatters from glass to glass by 0.6 to 1.2 V, depending on the layer, so only the mean of many is a prediction. A state's shares are as our DFT code divides it among the atoms, and another division would give other shares.", "caution": "Some of these results are doubtful; see the notes after them.", "zero_of_the_shifts": "The blank only adds HfO₂ to HfO₂, which should shift nothing, yet its vacuum step lies 0.26 ± 0.05 V from that of the stack with no layer, for an unknown cause. So the zero of these shifts is unsure by about that much, and those from the blank were mostly more negative than the measured ones.", "threshold_shift_of_all_cells_V": {"mean": -0.667, "standard_error": 0.075, "cells": 128, "mean_from_the_stack_with_no_layer": -0.402}, "r2SCAN": {"vacuum_step_hafnia_less_silica_eV": 1.46, "slab_gap_eV": 2.919, "highest_filled_state_shares": {"Si": 0.0, "O": 0.95, "Hf": 0.05, "Dy": 0.0, "Ba": 0.0}, "lowest_empty_state_shares": {"Si": 0.27, "O": 0.7, "Hf": 0.0, "Dy": 0.0, "Ba": 0.04}, "threshold_shift_V": -3.372, "largest_force_left_eV_per_angstrom": 0.086, "dopants": {"Ba": {"effective_coordination_number": 5.97, "oxygen_bond_angstrom": 2.754, "share_of_its_oxygens_on_Si": 0.71, "share_of_its_oxygens_on_Hf": 0.29}, "Dy": {"effective_coordination_number": 5.65, "oxygen_bond_angstrom": 2.269, "share_of_its_oxygens_on_Si": 0.33, "share_of_its_oxygens_on_Hf": 0.67}}, "Si_O_Si_bridges": 43, "oxygens_on_one_Si": 10, "O_O_bonds": 0}, "structure_from_the_learned_potentials": {"cell_angstrom": [10.5, 10.5, 29.0], "elements": "Si Si O O O O Si Si O Si Si Si O O Si O O O O O Si Si Si O Si Si O O Si Si O Si O O O O O Si Si O O O O O O O O O O O Si O Si O O O Si O O O Si O O O O O O O O Si Si O O O O O O O O Hf Hf O Hf Hf O O Hf O O Hf Hf O O O Hf O O O O O O O Hf O O Hf Hf Hf Hf O O Hf Hf O O O Hf Hf O O O O O O Hf O O Hf Hf O O O O Hf O O Hf O O O Hf O Hf O O O O Dy O Dy O Dy O O O O Ba O Dy O Dy Ba Dy", "tags": "0101000101110111110101010110000011101111000110111011010110100001100110101222221122222221122112121212111111122221122122211121221212122111112211111111111111111111111", "positions_angstrom": [[0.085, 1.847, 6.094], [0.996, 8.041, 9.082], [5.733, 1.923, 8.756], [0.399, 0.025, 12.093], [9.48, 2.924, 5.463], [9.494, 8.159, 6.034], [8.336, 3.964, 6.09], [0.67, 8.935, 12.015], [6.788, 7.422, 5.804], [3.116, 4.363, 10.734], [6.941, 2.068, 9.861], [3.281, 4.476, 13.55], [6.843, 3.628, 5.515], [1.532, 4.368, 10.533], [4.752, 6.931, 10.754], [3.552, 3.666, 12.123], [3.621, 5.814, 10.327], [3.354, 7.563, 14.881], [8.656, 5.58, 5.985], [7.441, 4.565, 12.744], [0.212, 9.227, 6.385], [0.067, 1.316, 13.098], [4.4, 2.756, 8.361], [0.731, 2.443, 12.067], [8.275, 7.118, 6.466], [8.686, 7.08, 9.577], [1.227, 8.896, 10.45], [4.267, 8.167, 5.023], [3.259, 9.254, 5.773], [3.869, 7.798, 8.141], [1.657, 8.867, 5.662], [5.261, 3.991, 5.776], [10.141, 4.833, 12.371], [8.416, 5.712, 10.362], [7.466, 7.314, 12.862], [4.216, 2.88, 5.151], [4.592, 7.808, 12.049], [7.477, 1.003, 12.713], [7.224, 4.927, 11.202], [3.544, 3.183, 9.634], [1.594, 2.156, 5.545], [10.28, 0.24, 5.898], [2.362, 7.375, 8.569], [4.797, 7.924, 9.441], [8.137, 8.358, 10.435], [8.092, 7.309, 8.086], [8.305, 1.569, 9.083], [2.291, 3.829, 14.583], [6.97, 3.621, 10.256], [3.715, 9.208, 7.343], [0.225, 3.846, 11.328], [5.998, 5.93, 10.924], [5.203, 6.975, 5.702], [4.753, 4.836, 14.123], [8.313, 3.641, 7.67], [7.725, 9.894, 12.672], [8.167, 8.49, 12.07], [0.012, 2.103, 7.695], [10.311, 7.016, 9.35], [4.516, 6.73, 7.141], [3.172, 1.799, 5.822], [5.078, 5.465, 5.076], [3.427, 1.845, 7.433], [9.794, 8.147, 12.342], [9.951, 3.29, 9.941], [3.462, 0.288, 5.265], [4.916, 3.97, 7.388], [8.976, 1.618, 12.984], [6.83, 1.229, 11.215], [9.313, 2.744, 8.564], [2.198, 7.106, 13.875], [0.502, 9.185, 8.004], [0.029, 5.873, 17.114], [4.283, 4.282, 22.165], [1.807, 2.526, 23.922], [4.616, 6.031, 23.976], [9.866, 2.524, 23.977], [1.807, 6.029, 23.923], [5.561, 9.561, 19.863], [7.423, 7.543, 16.223], [3.173, 9.528, 22.449], [7.056, 9.53, 23.921], [5.761, 7.777, 23.551], [0.509, 4.273, 23.552], [4.283, 0.779, 22.165], [1.756, 7.779, 21.964], [0.508, 7.775, 23.551], [10.071, 2.523, 16.565], [8.169, 2.406, 20.282], [0.512, 0.774, 23.552], [8.424, 9.527, 22.449], [0.48, 5.924, 20.204], [10.493, 0.83, 18.618], [9.536, 0.776, 22.164], [4.18, 2.653, 17.909], [7.006, 7.775, 21.964], [4.533, 0.589, 17.851], [1.807, 9.526, 23.922], [0.003, 8.128, 18.816], [7.057, 6.03, 23.924], [7.834, 0.746, 18.209], [2.829, 9.27, 20.157], [9.568, 5.677, 18.834], [1.822, 8.429, 12.961], [5.112, 2.606, 16.151], [1.583, 7.622, 19.913], [1.824, 4.22, 19.89], [3.172, 6.03, 22.45], [5.758, 0.777, 23.552], [4.615, 9.527, 23.976], [7.054, 2.526, 23.921], [3.802, 9.361, 18.415], [9.269, 9.722, 18.522], [9.866, 6.025, 23.974], [1.756, 4.278, 21.966], [5.546, 6.228, 20.03], [8.422, 2.524, 22.45], [8.423, 6.025, 22.449], [4.613, 2.531, 23.977], [8.18, 9.521, 20.302], [3.01, 2.728, 20.211], [2.313, 2.156, 17.051], [9.533, 4.273, 22.165], [8.205, 4.265, 18.18], [3.173, 2.53, 22.449], [7.006, 0.777, 21.965], [2.709, 4.573, 18.047], [5.758, 4.279, 23.553], [9.154, 2.435, 18.398], [7.003, 4.279, 21.966], [8.153, 6.167, 20.255], [1.756, 0.78, 21.964], [9.534, 7.776, 22.162], [6.698, 7.853, 19.819], [7.934, 7.929, 18.15], [2.987, 5.998, 20.291], [6.649, 0.782, 19.874], [5.173, 7.812, 18.007], [4.284, 7.779, 22.163], [9.866, 9.525, 23.976], [0.86, 0.805, 16.616], [10.007, 9.733, 16.637], [4.168, 6.097, 18.556], [5.575, 2.364, 19.488], [0.1, 3.764, 18.977], [0.862, 6.613, 14.623], [5.236, 4.524, 18.023], [9.11, 6.126, 13.802], [6.126, 8.587, 15.241], [6.4, 3.661, 14.822], [2.718, 5.892, 12.924], [6.647, 4.29, 19.762], [6.502, 1.593, 13.822], [2.273, 9.807, 16.916], [9.105, 7.681, 15.35], [0.736, 1.045, 14.507], [1.567, 1.115, 9.886], [7.138, 5.788, 15.3], [0.766, 7.893, 16.513], [2.571, 7.466, 18.132], [5.352, 7.028, 13.905], [4.583, 0.23, 15.23], [1.222, 4.05, 16.441]]}, "structure_after_r2SCAN": {"cell_angstrom": [10.5, 10.5, 29.0], "elements": "Si Si O O O O Si Si O Si Si Si O O Si O O O O O Si Si Si O Si Si O O Si Si O Si O O O O O Si Si O O O O O O O O O O O Si O Si O O O Si O O O Si O O O O O O O O Si Si O O O O O O O O Hf Hf O Hf Hf O O Hf O O Hf Hf O O O Hf O O O O O O O Hf O O Hf Hf Hf Hf O O Hf Hf O O O Hf Hf O O O O O O Hf O O Hf Hf O O O O Hf O O Hf O O O Hf O Hf O O O O Dy O Dy O Dy O O O O Ba O Dy O Dy Ba Dy", "tags": "0101000101110111110101010110000011101111000110111011010110100001100110101222221122222221122112121212111111122221122122211121221212122111112211111111111111111111111", "positions_angstrom": [[0.085, 1.847, 6.094], [0.996, 8.038, 9.078], [5.733, 1.923, 8.756], [0.505, 0.085, 12.02], [9.48, 2.924, 5.463], [9.494, 8.159, 6.034], [8.336, 3.964, 6.09], [0.75, 8.988, 12.0], [6.788, 7.422, 5.804], [3.104, 4.391, 10.696], [6.938, 2.088, 9.87], [3.257, 4.474, 13.485], [6.843, 3.628, 5.515], [1.525, 4.463, 10.479], [4.776, 6.946, 10.734], [3.52, 3.646, 12.063], [3.7, 5.795, 10.253], [3.392, 7.45, 14.799], [8.656, 5.58, 5.985], [7.44, 4.559, 12.735], [0.212, 9.227, 6.385], [0.145, 1.361, 13.041], [4.4, 2.756, 8.361], [0.782, 2.504, 12.009], [8.275, 7.118, 6.466], [8.71, 7.067, 9.57], [1.242, 8.905, 10.418], [4.267, 8.167, 5.023], [3.259, 9.254, 5.773], [3.869, 7.798, 8.141], [1.657, 8.867, 5.662], [5.261, 3.991, 5.776], [10.115, 4.881, 12.325], [8.416, 5.689, 10.31], [7.562, 7.306, 12.835], [4.216, 2.88, 5.151], [4.575, 7.838, 12.009], [7.543, 1.019, 12.698], [7.24, 4.939, 11.203], [3.514, 3.196, 9.599], [1.594, 2.156, 5.545], [10.28, 0.24, 5.898], [2.362, 7.375, 8.569], [4.814, 7.942, 9.419], [8.224, 8.358, 10.431], [8.092, 7.309, 8.086], [8.301, 1.583, 9.088], [2.25, 3.832, 14.498], [6.934, 3.648, 10.234], [3.715, 9.208, 7.343], [0.237, 3.908, 11.296], [6.041, 5.99, 10.962], [5.203, 6.975, 5.702], [4.736, 4.806, 14.037], [8.313, 3.641, 7.67], [7.791, 9.912, 12.621], [8.263, 8.498, 12.072], [0.012, 2.103, 7.695], [10.33, 6.986, 9.306], [4.516, 6.73, 7.141], [3.172, 1.799, 5.822], [5.078, 5.465, 5.076], [3.427, 1.845, 7.433], [9.882, 8.222, 12.353], [9.972, 3.308, 9.912], [3.462, 0.288, 5.265], [4.916, 3.97, 7.388], [9.051, 1.634, 12.907], [6.837, 1.253, 11.221], [9.313, 2.744, 8.564], [2.222, 7.115, 13.77], [0.502, 9.185, 8.004], [0.167, 5.791, 16.991], [4.426, 4.187, 22.069], [1.95, 2.432, 23.827], [4.759, 5.937, 23.881], [10.008, 2.43, 23.882], [1.95, 5.934, 23.828], [5.727, 9.433, 19.661], [7.269, 7.491, 16.273], [3.316, 9.434, 22.354], [7.199, 9.436, 23.826], [5.904, 7.683, 23.456], [0.652, 4.179, 23.457], [4.426, 0.685, 22.07], [1.898, 7.685, 21.868], [0.651, 7.681, 23.455], [10.149, 2.422, 16.464], [8.306, 2.317, 20.179], [0.654, 0.68, 23.457], [8.567, 9.433, 22.354], [0.608, 5.849, 20.059], [10.623, 0.738, 18.522], [9.678, 0.682, 22.069], [4.242, 2.536, 17.908], [7.149, 7.68, 21.868], [4.604, 0.484, 17.711], [1.95, 9.432, 23.827], [0.189, 8.086, 18.715], [7.2, 5.936, 23.828], [7.972, 0.651, 18.106], [3.014, 9.168, 20.026], [9.678, 5.62, 18.705], [1.956, 8.489, 12.882], [5.051, 2.547, 16.052], [1.75, 7.534, 19.818], [1.943, 4.152, 19.799], [3.315, 5.936, 22.354], [5.901, 0.683, 23.456], [4.758, 9.433, 23.881], [7.196, 2.432, 23.826], [3.985, 9.232, 18.289], [9.397, 9.626, 18.412], [10.009, 5.931, 23.879], [1.899, 4.184, 21.871], [5.68, 6.14, 19.908], [8.565, 2.43, 22.355], [8.566, 5.931, 22.354], [4.756, 2.437, 23.882], [8.327, 9.441, 20.209], [3.16, 2.656, 20.04], [2.386, 2.058, 17.017], [9.676, 4.179, 22.07], [8.325, 4.181, 18.086], [3.316, 2.436, 22.354], [7.148, 0.683, 21.87], [2.832, 4.499, 17.959], [5.901, 4.185, 23.458], [9.288, 2.343, 18.313], [7.146, 4.185, 21.871], [8.291, 6.055, 20.171], [1.899, 0.686, 21.869], [9.677, 7.682, 22.067], [6.883, 7.73, 19.776], [8.111, 7.802, 18.117], [3.128, 5.908, 20.187], [6.816, 0.667, 19.796], [5.389, 7.646, 17.769], [4.427, 7.685, 22.067], [10.008, 9.431, 23.881], [0.972, 0.706, 16.541], [10.13, 9.648, 16.533], [4.32, 5.98, 18.437], [5.718, 2.221, 19.395], [0.244, 3.686, 18.832], [0.826, 6.74, 14.458], [5.362, 4.384, 17.944], [9.094, 6.107, 13.912], [6.122, 8.566, 15.135], [6.357, 3.633, 14.828], [2.687, 5.874, 12.814], [6.781, 4.165, 19.68], [6.582, 1.59, 13.821], [2.383, 9.704, 16.762], [9.012, 7.586, 15.47], [0.85, 1.043, 14.415], [1.606, 1.136, 9.872], [7.038, 5.777, 15.257], [0.897, 7.834, 16.451], [2.744, 7.381, 18.025], [5.408, 6.984, 13.828], [4.536, 0.218, 15.106], [1.292, 3.935, 16.434]]}, "notes_on_the_results": {"known_limit": "Where our DFT code holds a lanthanide's 4f shell in the core, it uses pslibrary's PAW files with an added f projector. That projector was set by agreement with VASP, so a repeat in VASP isn't wholly independent. "}, "run_times": ["melt and quench of 2 cells with the learned potential PET-MAD, 64 runs (163 atoms): 2,041 to 4,757 s each on 4 vCPUs (AMD EPYC, Intel Xeon).", "r²SCAN relaxation in our DFT code, 128 runs (163 atoms): 119 to 1,450 s each on 16 vCPUs (AMD EPYC, Intel Xeon).", "HSE06 single point in our DFT code, 4 runs (163 atoms): 458 to 1,595 s each on 16 vCPUs (AMD EPYC, Intel Xeon)."]}